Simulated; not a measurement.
{"material": "amorphous SiO₂/largely crystalline HfO₂ with an oxide layer of 75% Nb and 25% Ge", "family": "dipole layers between amorphous silica and largely crystalline hafnia", "design": {"dopant": "Ge", "codopant": "Nb", "share": 75}, "added_cations_1e14_per_cm2": {"Ge": 1.81, "Nb": 5.44}, "method": "Learned potentials made this structure. NEP89 quenched the two films, and PET-MAD relaxed them, and then, with every mass set to 25 u, melted the middle of the stack at 5000 K, held it at 3200 K for 4.5 ps, cooled it to 1400 K in 9 ps and then to 100 K, and relaxed it. r²SCAN at 500 eV (PAW, Γ point, dipole correction) then relaxed it for up to 12 steps, towards 0.12 eV/Å. Atoms tagged 0 stayed where the potentials put them, and those tagged 2 moved as one body. The undoped stacks' and crystalline oxides' values were calculated beforehand in the DFT code, with the same PAW files. A threshold shift is the vacuum step of a blank, which is the same stack with a layer of HfO₂, less this stack's.", "check_against_measurements": "This method missed its check: for six elements, differences between mean shifts were 0.32 V off, where 0.25 was allowed and predicting no change gives 0.44. That supports a large change's direction, and not its size. The other quantities are unchecked. No measured shift was compared for Ge. No measured shift was compared for Nb.", "limits": "There is no silicon channel, gate metal or fixed charge, and the layer was put at the interface by hand. The potentials have no explicit long-range electrostatics. PET-MAD's energies favour large dipoles more than r²SCAN's do, so it probably exaggerates differences between layers. The slab's free faces can set its gap. The melt's height is fixed by an assumed volume for each oxide, which the added thickness mostly repeats.", "note": "This is one small glass. Its step scatters from glass to glass by 0.6 to 1.2 V, depending on the layer, so only the mean of many is a prediction. A state's shares are as the DFT code divides it among the atoms, and another division would give other shares.", "zero_of_the_shifts": "The blank only adds HfO₂ to HfO₂, which should shift nothing, yet its vacuum step lies 0.26 ± 0.05 V from that of the stack with no layer, for an unknown cause. So the zero of these shifts is unsure by about that much, and those from the blank were mostly more negative than the measured ones. This layer's mean shift is negative from the blank and positive from the stack with no layer, so the calculation doesn't show which way it moves a threshold.", "threshold_shift_of_all_cells_V": {"mean": -0.16, "standard_error": 0.061, "cells": 126, "mean_from_the_stack_with_no_layer": 0.1}, "r2SCAN": {"vacuum_step_hafnia_less_silica_eV": -2.199, "slab_gap_eV": 3.195, "highest_filled_state_shares": {"O": 0.97, "Si": 0.02, "Hf": 0.0, "Nb": 0.01, "Ge": 0.0}, "lowest_empty_state_shares": {"O": 0.31, "Si": 0.0, "Hf": 0.05, "Nb": 0.63, "Ge": 0.0}, "threshold_shift_V": 0.834, "largest_force_left_eV_per_angstrom": 0.081, "dopants": {"Ge": {"effective_coordination_number": 3.96, "oxygen_bond_angstrom": 1.741, "share_of_its_oxygens_on_Si": 0.12, "share_of_its_oxygens_on_Hf": 0.25}, "Nb": {"effective_coordination_number": 4.47, "oxygen_bond_angstrom": 1.893, "share_of_its_oxygens_on_Si": 0.19, "share_of_its_oxygens_on_Hf": 0.54}}, "Si_O_Si_bridges": 44, "oxygens_on_one_Si": 8, "O_O_bonds": 0}, "structure_from_the_learned_potentials": {"cell_angstrom": [10.5, 10.5, 30.0], "elements": "O O O O O Si Si O Si Si Si Si O O O O O O Si O O O Si O Si Si O Si Si O O O O O O Si O O O O Si O O O O Si Si Si O O O Si Si Si O O O O O O O Si O O O Si O O Si Si O O Hf O O O Hf Hf O O O O Hf O O Hf O O Hf O Hf O O O Hf O O O O O Hf Hf O O O O O O O Hf O O O O O O O Hf Hf Hf Hf O O O O O Hf O O Hf Hf O O Hf Hf O O Hf Hf O Hf Hf O O O O Nb O Nb Nb Nb O O Ge O O O O Nb O O O O O O Nb O O O O Ge", "tags": "000111011101001011000011101100111010001100010100101011000010011110001111122112112121112111222211122221122222211211121122211122222212112112111221111111111111111111111111111", "positions_angstrom": [[0.65, 7.372, 8.789], [7.923, 1.244, 9.018], [8.606, 9.774, 6.005], [10.085, 4.474, 15.06], [1.967, 1.645, 11.256], [8.216, 6.6, 10.051], [7.054, 9.508, 6.447], [7.191, 6.593, 11.286], [8.214, 2.785, 9.311], [5.817, 5.893, 11.689], [3.577, 5.791, 7.38], [3.786, 9.972, 13.426], [9.646, 9.429, 8.312], [1.666, 3.479, 5.453], [9.074, 7.944, 10.289], [0.365, 2.667, 7.551], [0.663, 4.052, 11.742], [2.714, 6.555, 11.207], [6.63, 6.561, 7.183], [2.725, 1.775, 7.074], [2.504, 6.864, 6.78], [7.392, 6.573, 8.627], [9.995, 0.454, 13.364], [10.275, 0.678, 11.767], [7.048, 3.338, 11.909], [6.426, 0.661, 8.755], [5.563, 0.604, 10.092], [9.686, 4.05, 11.172], [10.016, 9.482, 6.744], [9.395, 3.806, 5.68], [9.635, 2.847, 10.067], [9.251, 5.367, 10.32], [4.273, 0.587, 12.368], [0.58, 0.2, 6.561], [6.472, 9.698, 12.11], [1.262, 1.297, 7.564], [8.175, 3.65, 7.993], [7.003, 2.709, 5.754], [7.046, 3.385, 10.277], [4.984, 5.567, 10.341], [0.353, 3.848, 6.404], [1.536, 0.612, 8.992], [5.041, 6.431, 7.471], [6.535, 1.861, 12.302], [3.737, 4.37, 6.634], [3.361, 7.166, 12.558], [5.783, 1.675, 6.063], [3.136, 2.977, 6.069], [2.522, 2.227, 16.374], [4.432, 2.27, 5.336], [2.709, 0.098, 14.44], [7.929, 3.869, 6.406], [3.378, 5.347, 10.338], [0.99, 0.512, 10.614], [6.676, 9.743, 8.02], [6.801, 7.912, 6.278], [5.627, 1.62, 7.697], [6.175, 0.134, 5.621], [4.978, 6.949, 12.561], [0.434, 5.36, 7.021], [0.163, 8.031, 6.328], [10.338, 8.562, 9.51], [0.821, 9.373, 10.51], [6.089, 4.5, 12.488], [3.073, 8.752, 12.646], [0.928, 6.899, 7.234], [2.892, 5.455, 8.811], [7.207, 5.324, 6.296], [5.738, 0.582, 11.685], [2.014, 3.139, 11.935], [3.122, 3.921, 11.043], [2.838, 6.369, 13.834], [10.356, 2.528, 19.046], [1.537, 0.169, 22.651], [10.281, 8.274, 24.662], [6.826, 6.565, 21.028], [6.919, 7.941, 19.341], [3.284, 1.586, 23.135], [3.202, 6.538, 20.978], [10.335, 2.96, 17.1], [6.786, 0.216, 24.606], [8.56, 1.463, 19.086], [10.282, 6.834, 23.138], [4.894, 1.518, 19.056], [6.617, 2.129, 17.167], [8.523, 5.188, 20.493], [5.033, 7.949, 22.848], [3.564, 9.455, 20.121], [1.687, 0.019, 20.495], [1.689, 1.397, 19.084], [5.034, 9.422, 24.236], [8.544, 5.42, 22.652], [3.283, 0.217, 24.608], [8.53, 7.946, 22.85], [1.128, 3.133, 15.158], [7.542, 5.34, 16.217], [1.35, 7.43, 15.522], [6.78, 8.275, 24.664], [5.033, 2.7, 22.844], [6.785, 5.465, 24.607], [5.034, 4.172, 24.235], [1.462, 5.166, 20.558], [8.886, 8.911, 19.644], [10.286, 5.466, 24.612], [3.284, 5.467, 24.609], [3.284, 8.276, 24.662], [8.544, 0.169, 22.652], [1.536, 5.419, 22.652], [10.286, 0.214, 24.609], [10.204, 7.525, 18.829], [2.294, 4.769, 16.076], [8.534, 2.698, 22.849], [6.499, 10.064, 18.778], [10.318, 0.944, 20.899], [4.856, 3.978, 18.969], [1.533, 7.947, 22.851], [6.641, 7.918, 17.293], [3.066, 7.707, 19.175], [3.282, 6.837, 23.137], [6.781, 6.836, 23.138], [1.534, 9.422, 24.237], [1.778, 3.795, 19.003], [8.449, 3.945, 18.667], [10.241, 3.918, 20.556], [5.038, 0.173, 22.651], [10.285, 3.025, 24.659], [8.534, 9.421, 24.237], [6.782, 3.026, 24.661], [1.536, 2.697, 22.848], [1.536, 4.171, 24.236], [8.385, 0.065, 20.544], [3.286, 3.025, 24.661], [6.662, 9.28, 20.987], [5.062, 5.374, 20.54], [6.783, 1.588, 23.136], [10.254, 6.498, 20.924], [8.419, 0.071, 13.521], [8.537, 4.171, 24.236], [5.166, 0.086, 20.537], [6.773, 1.449, 20.944], [6.793, 2.722, 19.166], [10.285, 1.584, 23.135], [5.035, 5.422, 22.65], [3.322, 4.003, 20.958], [4.992, 6.198, 15.603], [7.144, 10.269, 15.698], [0.507, 8.966, 15.761], [5.079, 9.478, 14.282], [9.249, 4.642, 16.695], [6.136, 0.373, 17.107], [6.987, 9.397, 13.948], [1.582, 10.094, 16.814], [8.584, 3.685, 12.33], [6.585, 6.784, 15.992], [0.094, 9.546, 14.009], [2.263, 3.145, 13.512], [7.299, 7.659, 14.55], [5.042, 6.987, 19.298], [3.076, 6.329, 15.738], [3.331, 1.371, 21.025], [1.177, 8.875, 19.512], [8.363, 6.547, 19.033], [10.198, 5.961, 17.399], [3.262, 7.525, 17.241], [9.785, 8.563, 17.066], [3.335, 2.805, 19.504], [0.033, 1.638, 14.316], [1.505, 6.435, 19.036], [4.355, 0.03, 16.744], [6.769, 4.107, 20.653], [2.836, 0.589, 16.116]]}, "structure_after_r2SCAN": {"cell_angstrom": [10.5, 10.5, 30.0], "elements": "O O O O O Si Si O Si Si Si Si O O O O O O Si O O O Si O Si Si O Si Si O O O O O O Si O O O O Si O O O O Si Si Si O O O Si Si Si O O O O O O O Si O O O Si O O Si Si O O Hf O O O Hf Hf O O O O Hf O O Hf O O Hf O Hf O O O Hf O O O O O Hf Hf O O O O O O O Hf O O O O O O O Hf Hf Hf Hf O O O O O Hf O O Hf Hf O O Hf Hf O O Hf Hf O Hf Hf O O O O Nb O Nb Nb Nb O O Ge O O O O Nb O O O O O O Nb O O O O Ge", "tags": "000111011101001011000011101100111010001100010100101011000010011110001111122112112121112111222211122221122222211211121122211122222212112112111221111111111111111111111111111", "positions_angstrom": [[0.65, 7.372, 8.789], [7.923, 1.244, 9.018], [8.606, 9.774, 6.005], [10.083, 4.408, 15.108], [1.93, 1.616, 11.293], [8.215, 6.596, 10.046], [7.054, 9.508, 6.447], [7.188, 6.589, 11.279], [8.21, 2.785, 9.308], [5.82, 5.883, 11.683], [3.577, 5.791, 7.38], [3.78, 9.952, 13.416], [9.646, 9.429, 8.312], [1.666, 3.479, 5.453], [9.073, 7.938, 10.29], [0.365, 2.667, 7.551], [0.656, 4.038, 11.75], [2.715, 6.512, 11.223], [6.63, 6.561, 7.183], [2.725, 1.775, 7.074], [2.504, 6.864, 6.78], [7.392, 6.573, 8.627], [9.96, 0.42, 13.378], [10.234, 0.634, 11.776], [7.047, 3.336, 11.91], [6.426, 0.661, 8.755], [5.58, 0.582, 10.105], [9.684, 4.045, 11.166], [10.016, 9.482, 6.744], [9.395, 3.806, 5.68], [9.63, 2.842, 10.065], [9.248, 5.363, 10.32], [4.273, 0.571, 12.367], [0.58, 0.2, 6.561], [6.492, 9.709, 12.157], [1.262, 1.297, 7.564], [8.175, 3.65, 7.993], [7.003, 2.709, 5.754], [7.044, 3.384, 10.278], [4.981, 5.538, 10.346], [0.353, 3.848, 6.404], [1.536, 0.612, 8.992], [5.041, 6.431, 7.471], [6.517, 1.869, 12.311], [3.737, 4.37, 6.634], [3.366, 7.146, 12.557], [5.783, 1.675, 6.063], [3.136, 2.977, 6.069], [2.465, 2.14, 16.383], [4.432, 2.27, 5.336], [2.673, 0.048, 14.419], [7.929, 3.869, 6.406], [3.377, 5.32, 10.333], [0.968, 0.498, 10.613], [6.676, 9.743, 8.02], [6.801, 7.912, 6.278], [5.627, 1.62, 7.697], [6.175, 0.134, 5.621], [4.981, 6.936, 12.558], [0.434, 5.36, 7.021], [0.163, 8.031, 6.328], [10.332, 8.556, 9.506], [0.82, 9.362, 10.504], [6.095, 4.501, 12.496], [3.083, 8.732, 12.628], [0.928, 6.899, 7.234], [2.892, 5.455, 8.811], [7.207, 5.324, 6.296], [5.745, 0.578, 11.698], [2.005, 3.124, 11.93], [3.106, 3.883, 11.011], [2.849, 6.374, 13.854], [10.332, 2.422, 19.087], [1.497, 0.041, 22.709], [10.242, 8.146, 24.719], [6.784, 6.454, 21.086], [6.88, 7.833, 19.38], [3.244, 1.457, 23.193], [3.168, 6.418, 21.037], [10.286, 2.859, 17.155], [6.746, 0.088, 24.664], [8.529, 1.367, 19.157], [10.242, 6.706, 23.196], [4.839, 1.402, 19.107], [6.559, 2.061, 17.25], [8.49, 5.088, 20.547], [4.993, 7.82, 22.906], [3.516, 9.342, 20.203], [1.646, -0.093, 20.538], [1.651, 1.275, 19.126], [4.994, 9.294, 24.294], [8.505, 5.292, 22.71], [3.244, 0.088, 24.665], [8.491, 7.818, 22.908], [1.147, 3.099, 15.143], [7.558, 5.308, 16.215], [1.321, 7.369, 15.534], [6.74, 8.146, 24.722], [4.993, 2.572, 22.902], [6.745, 5.337, 24.665], [4.994, 4.043, 24.293], [1.427, 5.063, 20.611], [8.848, 8.82, 19.673], [10.247, 5.337, 24.669], [3.244, 5.339, 24.667], [3.245, 8.148, 24.72], [8.505, 0.04, 22.71], [1.496, 5.291, 22.71], [10.246, 0.086, 24.667], [10.168, 7.434, 18.853], [2.305, 4.715, 16.086], [8.494, 2.569, 22.907], [6.417, 9.956, 18.831], [10.282, 0.826, 20.963], [4.805, 3.875, 19.047], [1.493, 7.819, 22.909], [6.627, 7.809, 17.352], [3.036, 7.607, 19.22], [3.242, 6.708, 23.194], [6.741, 6.708, 23.196], [1.494, 9.293, 24.295], [1.751, 3.688, 19.064], [8.404, 3.854, 18.729], [10.206, 3.812, 20.601], [4.999, 0.045, 22.709], [10.246, 2.896, 24.717], [8.494, 9.292, 24.295], [6.742, 2.898, 24.718], [1.497, 2.569, 22.905], [1.496, 4.042, 24.294], [8.348, -0.047, 20.596], [3.246, 2.897, 24.719], [6.63, 9.171, 21.037], [5.028, 5.264, 20.598], [6.743, 1.459, 23.194], [10.222, 6.386, 20.989], [8.366, 0.162, 13.631], [8.497, 4.043, 24.294], [5.127, -0.037, 20.587], [6.728, 1.334, 21.003], [6.786, 2.624, 19.236], [10.245, 1.456, 23.193], [4.995, 5.293, 22.708], [3.284, 3.879, 21.038], [4.986, 6.16, 15.629], [7.044, 10.205, 15.796], [0.398, 8.863, 15.752], [5.066, 9.479, 14.298], [9.228, 4.537, 16.73], [6.027, 0.318, 17.184], [6.976, 9.406, 14.002], [1.468, 10.014, 16.778], [8.587, 3.669, 12.326], [6.584, 6.742, 15.997], [0.0, 9.476, 13.998], [2.276, 3.146, 13.509], [7.296, 7.652, 14.587], [5.001, 6.868, 19.352], [3.065, 6.288, 15.751], [3.282, 1.263, 21.08], [1.141, 8.784, 19.532], [8.334, 6.452, 19.102], [10.178, 5.834, 17.479], [3.21, 7.466, 17.284], [9.72, 8.431, 17.093], [3.301, 2.693, 19.573], [0.071, 1.582, 14.319], [1.481, 6.334, 19.099], [4.254, -0.045, 16.771], [6.736, 4.0, 20.725], [2.744, 0.496, 16.105]]}, "run_times": ["melt and quench of 2 cells with the learned potential PET-MAD, 64 runs (171 atoms): 3,231 to 6,951 s each on 4 vCPUs (AMD EPYC).", "r²SCAN relaxation, 127 runs (171 atoms): 97 to 907 s each on 16 vCPUs (AMD EPYC, Intel Xeon).", "HSE06 single point, 4 runs (171 atoms): 388 to 1,281 s each on 16 vCPUs (AMD EPYC, Intel Xeon)."]}